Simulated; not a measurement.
{"formula": "Mg2InTaO6", "space_group": "R3", "property": "Pockels effect", "method": {"name": "r²SCAN perturbation theory for χ⁽²⁾, the Raman tensors, the Born charges and the vibrations at Γ, in a clamped cell at 0 K and at low optical frequency", "program": "The DFT code, with our own scripts for combining those by Veithen, Gonze and Ghosez's formula", "known_error": "In our tests on ten bulk crystals with gaps over 1.5 eV in r²SCAN, a main entry was typically 16% from the measured one and 0.6 to 1.3 times it, but three or four times off against films of AlN and GaN, and other entries were rougher."}, "notes": ["r is in Voigt's notation, with x along a and z along c. Symmetry gives the entries that aren't listed, and all change sign in the inverted crystal.", "Each largest value is over all polarisations of the light and directions of the field. The field's sense, which isn't given, is the one that makes r positive, and its parts' signs follow that.", "A field E changes the refractive index n by −n³rE/2.", "The values leave out spin–orbit coupling.", "The remaining notes are on the crystal's structure and ground state.", "In a wide-gap oxide of Ti, V, Nb, Ta, Mo or W, the gap in r²SCAN is typically 0 to 15% below the measured edge of absorption, by our tests."], "values": {"largest_r_pm_per_V": 5.67, "largest_n3r_pm_per_V": 43.7, "largest_n3r_over_the_permittivity_along_the_field_pm_per_V": 2.49, "of_the_largest_r": {"light_polarised": "along c", "field": "along c", "electrons_part_pm_per_V": 1.32, "ions_part_pm_per_V": 4.35, "clamped_permittivity_along_the_field": 17.5, "vibrations_that_give_most": [{"frequency_cm-1": 219, "part_pm_per_V": 2.55, "kinetic_energy": "39% on O, 34% on Mg and 18% on Ta"}, {"frequency_cm-1": 573, "part_pm_per_V": 0.7, "kinetic_energy": "98% on O"}, {"frequency_cm-1": 308, "part_pm_per_V": 0.47, "kinetic_energy": "61% on Mg and 37% on O"}]}, "r_pm_per_V": {"r33": 5.67, "r51": 1.29, "r22": -0.96, "r13": -0.75, "r11": -0.5, "r41": -0.09}, "electrons_parts_pm_per_V": {"r33": 1.32, "r51": 0.12, "r22": -0.37, "r13": 0.12, "r11": -0.18, "r41": 0.0}, "ions_parts_pm_per_V": {"r33": 4.35, "r51": 1.17, "r22": -0.59, "r13": -0.87, "r11": -0.32, "r41": -0.09}, "refractive_indices_for_light_polarised": {"across c": 1.999, "along c": 1.975}}, "structure": {"cell": {"a": 5.241, "c": 14.131}, "sites": [["Mg", "3a", 0, 0, 0], ["Mg", "3a", 0, 0, 0.5003], ["In", "3a", 0, 0, 0.2135], ["Ta", "3a", 0, 0, 0.7071], ["O", "9b", 0.009, 0.7143, 0.6087], ["O", "9b", 0.0275, 0.3421, 0.7699]], "relaxed_in": "r²SCAN", "starting_structure": "a calculated one, made by putting other elements into a structure from the Materials Project or the Crystallography Open Database and relaxing it with the learned potential PET-OMat"}, "ground_state": {"method": "r²SCAN", "program": "dft", "energy_above_hull_meV_per_atom": 21, "magnetic_order": "none"}, "notes_on_the_results": {"notes": ["The electrons' response keeps r²SCAN's own gap, which is about 4.7 eV on its k-mesh, though a mesh can miss the band edges. The cell is clamped, as above its acoustic resonances, so the part that a piezoelectric strain adds is left out.", "The product n³r is largest for about the same light and field as r.", "The ratio of n³r to the clamped permittivity along the field is largest for about the same light and field as r."]}, "run_times": {"this_property": ["r²SCAN DFPT Raman tensors and χ⁽²⁾ with their ground state (10 atoms, 3×3×3 k-mesh, 5×5×5 k-mesh for the density and further k-points of its own for the field's response): 35 s on 16 vCPUs (AMD EPYC).", "r²SCAN DFPT Γ-point phonons, permittivity and Born charges with their ground state (10 atoms, 98 k-points, further k-points of its own for the field's response): 17 s on 16 vCPUs (Intel Xeon).", "Together these used 14 vCPU-minutes."]}}